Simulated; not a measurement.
{"formula": "ZrNi3As2", "space_group": "C2/m", "property": "orbital make-up of the electronic states", "method": {"name": "r²SCAN, with Löwdin's projections of the states", "program": "our DFT code", "known_error": "In our tests on 61 crystals, our DFT code and VASP agreed within 0.05 eV on a centre and 1 point on a share nine times in ten, but another choice of orbitals often changes a share by 10 to 60% of itself, and typically moves a centre by 0.1 eV, or by 0.3 for an early metal's d and 0.7 for a metal's p."}, "notes": ["Our DFT code projects the states on free atoms' orbitals, made orthogonal by Löwdin's method, and our own script averages over energy, so counts and shares are approximate.", "A shell's centre is the mean energy of the middle 80% of its filled states, over all its element's atoms, and its marks are the means around their 10% and 90% points. Its count includes its share of the bonds, so a formally empty shell has one too.", "Energies are from the Fermi level, and states are counted down to −12 eV, or −17 for Zr 4d, As 4s and As 4p. A shell may have gaps between its marks, so its centre is a mean and needn't be a level. Weight in a distant band can pull a mark far out, and the centre too.", "Densities of states are of both spins, and are converged to about 5%, except beside narrow peaks and in dips. Those at the Fermi level are averaged over about 0.1 eV, so beside a steep edge they take in its tail.", "The rest of the states lies in shells that aren't named, such as most elements' outer s, or in no orbital, as between the atoms. Most metals' empty p shells aren't projected on, so their neighbours' counts and shares take in part of that weight."], "values": {"filled_shells": {"Zr 4d": {"electrons_per_atom": 3.2, "centre_eV": -2.93, "lower_mark_eV": -7.8, "upper_mark_eV": -0.4}, "Ni 3d": {"electrons_per_atom": 8.9, "centre_eV": -2.29, "lower_mark_eV": -4.3, "upper_mark_eV": -0.9}, "As 4s": {"electrons_per_atom": 1.6, "centre_eV": -12.84, "lower_mark_eV": -13.9, "upper_mark_eV": -9.1}, "As 4p": {"electrons_per_atom": 3.8, "centre_eV": -5.22, "lower_mark_eV": -7.3, "upper_mark_eV": -2.1}}, "states_at_the_fermi_level_per_eV_per_atom": 0.49, "mean_states_per_eV_per_atom_in_ranges_from_the_fermi_level": {"−1.5 to 0 eV": 0.87, "−0.3 to 0 eV": 0.58, "0 to 0.3 eV": 0.4, "0 to 1.5 eV": 0.43}, "shares_at_the_fermi_level_percent": {"Ni 3d": 56, "Zr 4d": 26, "As 4p": 13, "As 4s": 1, "the rest": 4}, "states_at_the_fermi_level_per_eV_per_atom_of_its_element": {"Zr 4d": 0.77, "Ni 3d": 0.55, "As 4s": 0.022, "As 4p": 0.19}}, "structure": {"cell": {"a": 15.099, "b": 3.726, "c": 9.222, "beta": 105.67}, "sites": [["Zr", "2a", 0, 0, 0], ["Zr", "4i", 0.1527, 0, 0.6992], ["Ni", "2d", 0, 0.5, 0.5], ["Ni", "4i", 0.0392, 0, 0.3403], ["Ni", "4i", 0.2139, 0, 0.389], ["Ni", "4i", 0.3214, 0, 0.0303], ["Ni", "4i", 0.3768, 0, 0.7942], ["As", "4i", 0.197, 0, 0.1331], ["As", "4i", 0.3585, 0, 0.5374], ["As", "4i", 0.4621, 0, 0.2074]], "relaxed_in": "r²SCAN", "starting_structure": "a calculated one from the Alexandria database"}, "ground_state": {"method": "r²SCAN", "program": "our DFT code", "energy_above_hull_meV_per_atom": 28, "magnetic_order": "none"}, "notes_on_the_results": {"notes": ["Within 1.5 eV of the Fermi level the density of states, per eV and atom and averaged over about 0.1 eV, is highest (1.53) at the lower end of that range. Within 1.5 eV of the Fermi level it is lowest (0.32) at +0.80 eV."]}, "run_times": {"this_property": ["Our DFT code, r²SCAN single point with density of states (18 atoms, 400 k-points, 2,592-point k-mesh for the density of states): 2.8 min on 16 vCPUs (AMD EPYC)."]}}